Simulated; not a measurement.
{"formula": "LaNi3Zn2", "space_group": "P6/mmm", "property": "optical response and colour of a metal", "method": {"name": "r²SCAN", "program": "our DFT code", "known_error": "In our tests on 21 metals, its reflectance near 633 nm missed the measured one by 4 percentage points in the median, but by 19 to 28 in copper, TiN and AuAl₂, and in an earlier test by 38 in VN."}, "notes": ["The spectrum is that of independent particles, without local fields or spin–orbit coupling. The free electrons' damping isn't calculated, but taken as 0.1 eV. The transitions between bands are smeared by 0.1 eV, and their lifetimes, which would smooth peaks and dips, are left out.", "A reflectance is a flat surface's at normal incidence, and the colour is that of its mirror reflection in daylight. They and ε are means over polarisations. The film is free-standing and has that mean ε, and the sunlight is AM1.5G. The sphere is far smaller than the wavelength, and a value for a range is a mean over photon energy. The dip is the lowest clear local minimum from 390 to 750 nm, and its place is only rough.", "r²SCAN misplaces the f levels of La, so the transitions from or to them are unreliable.", "The lowest plasmon is taken as the first energy at which ε₁ rises through zero with an ε₂ under 2, or under 5 if that zero is sharp. The strongest peak of energy loss can lie far higher. Over 8 eV ε₁ often grazes zero, so the plasmon can be many eV wide, and another zero could have counted. Its energy hasn't been tested against measurement."], "caution": "The crystal's structure or ground state is in some doubt; see the notes after the results.", "structure": {"cell": {"a": 5.237, "c": 3.846}, "sites": [["La", "1a", 0, 0, 0], ["Ni", "3g", 0.5, 0, 0.5], ["Zn", "2c", "1/3", "2/3", 0]], "relaxed_in": "r²SCAN", "starting_structure": "a calculated one from the Materials Project"}, "values": {"unscreened_plasma_energy_of_free_electrons_eV": 4.45, "least_unscreened_plasma_energy_over_polarisations_eV": 3.39, "polarisation_of_plasmon_and_onset": "along c", "lowest_plasmon_eV": 12.03, "interband_onset_eV": null, "reflectance_percent": {"450 nm": 46, "550 nm": 55, "633 nm": 62, "650 nm": 63}, "permittivity_at_633_nm": {"ε1": -6.8, "ε2": 15}, "dip_in_reflectance": {"wavelength_nm": 450, "reflectance_percent": 46}, "interband_ε2": {"0.5 eV": 68, "0.75 eV": 55, "1 eV": 40, "1.25 eV": 31, "1.5 eV": 28, "2 eV": 14, "3 eV": 14, "5 eV": 6.6}, "plasmonic_quality_−ε1/ε2_at_633_nm": 0.45, "colour_CIELAB": {"L*": 79, "a*": 4, "b*": 9, "C*": 10}, "sunlight_absorbed_by_an_opaque_piece_percent": 37, "daylight_through_a_10_nm_film_percent": 33, "width_of_hyperbolic_range_eV": 0.0, "absorption_of_a_small_sphere_in_water_um2_per_um3": {"400 to 700 nm": 19, "700 to 1350 nm": 4.2}, "mean_interband_ε2_from_800_to_2500_nm": 44}, "ground_state": {"method": "r²SCAN", "program": "our DFT code", "energy_above_hull_meV_per_atom": 30, "magnetic_order": "none"}, "repeats": [{"of": "a metal's optical spectrum", "report": ["Where the record gives no value, any figure that this repeat has for it isn't a value either.", "Optical spectrum by independent particles, in VASP with r²SCAN, on the structure that r²SCAN relaxed in our DFT code, without local fields or spin–orbit coupling. It takes from our DFT code what the highest bands add to ε₁. The free electrons' damping isn't calculated, but taken as 0.1 eV. VASP smears the transitions by 0.19 eV, against 0.1 in our DFT code, so more of the lowest ones' absorption can show at 0.5 eV.", "The free electrons' plasma energy is 4.47 eV (3.4 across c and 6.1 along c). The plasmon is given for light polarised along c, where the crystal conducts best. That polarisation's ε₁ first rises through zero at 8.60 eV, but with an ε₂ of 2.4 that is too damped to count as a plasmon. With such a loss a zero counts only if its width is under a fifth of its energy, and this one's width is 3.82 eV. The lowest zero that is sharp, or has little loss, is the plasmon at 12.07 eV.", "The transitions between bands give a mean ε₂ of 67 at 0.5 eV, 40 at 1 eV, 14 at 2 eV, 14 at 3 eV and 6.4 at 5 eV. For light polarised along c, their ε₂ is already over 1 at 0.3 eV, the lowest energy that is looked at, so no onset is given. A clear window, in which it stays under 1 just above the plasmon, is looked for only where the plasmon lies under 5 eV.", "At 633 nm (1.96 eV) the mean ε is −6.8 + 15i, so that −ε₁/ε₂ is 0.45, and a flat surface reflects 62%, as a mean over polarisations. By axis, ε is −3.5 + 18i across c and −13 + 11i along c. By axis it reflects 56% across c and 74% along c, a contrast of 18 points.", "It reflects 46% at 450 nm, 54% at 550 nm and 63% at 650 nm, with a dip to 46% at 461 nm. In daylight that is a lightness L* of 79, with a* = 4 (red is positive and green negative) and b* = 8 (yellow is positive and blue negative), for a chroma of 9.", "An opaque piece absorbs 38% of sunlight (AM1.5G), and a free film 10 nm thick, with its ε averaged over directions, would pass 32% of daylight.", "A sphere of it in water, far smaller than the wavelength, has a cross-section for absorption, in μm² for each μm³, of 19 from 400 to 700 nm and 4.2 from 700 to 1350 nm, as means over photon energy. It has no strong, clear peak between 0.5 and 5 eV, but rises to 84 by 5 eV. The sphere's plasmon needs ε₁ near −3.5 and a small ε₂.", "From 800 to 2500 nm the transitions between bands give a mean ε₂ of 43. Within that range their ε₂ is 67 at 0.5 eV, 56 at 0.75 eV, 40 at 1 eV, 32 at 1.25 eV and 26 at 1.5 eV.", "From 0.50 eV to 1.04 eV, ε₁ is negative for one polarisation and positive for another, and that is the widest of several such stretches. But to count as hyperbolic it has to be larger in size than ε₂ in both, and no such range is 0.05 eV wide. Within that stretch it comes nearest at 0.63 eV, where ε is 4.9 + 55i across c and −82 + 110i along c.", "These values are from the mean of the spectra on several k-meshes, whose plasma energies are 4.4, 4.4 and 4.6 eV."]}], "notes_on_the_results": {"notes": ["The free electrons' plasma energy is 4.45 eV (3.4 across c and 6.0 along c). The plasmon is given for light polarised along c, where the crystal conducts best. That polarisation's ε₁ first rises through zero at 2.91 eV, but with an ε₂ of 11 that is too damped to count as a plasmon. The lowest zero that is sharp, or has little loss, is the plasmon at 12.03 eV.", "Up to 8 eV, the mean ε₂ of the transitions between bands has a local peak of 14 at 3.0 eV. For light polarised along c, the ε₂ of the transitions between bands is already over 1 at 0.3 eV, the lowest energy that is looked at, so no onset is given. A clear window, in which it stays under 1 just above the plasmon, is looked for only where the plasmon lies under 5 eV.", "At 633 nm, by axis, ε is −3.6 + 18i across c and −13 + 10i along c. Depending on the polarisation, it reflects 56% across c and 74% along c, a contrast of 18 points.", "The absorption of a small sphere of it in water has no strong, clear peak between 0.5 and 5 eV, but rises to 81 μm² per μm³ by 5 eV. The sphere's plasmon needs ε₁ near −3.5 and a small ε₂.", "From 0.47 eV to 0.98 eV, ε₁ is negative for one polarisation and positive for another, and that is the widest of several such stretches. But to count as hyperbolic it has to be larger in size than ε₂ in both, and no such range is 0.05 eV wide. Within that stretch it comes nearest at 0.55 eV, where ε is 7.2 + 60i across c and −84 + 135i along c.", "The remaining notes are on the crystal's structure and ground state.", "The crystal lies 30 meV per atom above another structure of this formula, one built by analogy with a form of TbNi₃Ga₂, in space group P6/mmm too but with its atoms arranged differently."]}, "run_times": {"this_property": ["Our DFT code, r²SCAN single point with independent-particle optics (6 atoms, 891 k-points, 104 bands, k·p interpolation between the k-points): 2.4 min on 4 vCPUs (Intel Xeon)."]}}